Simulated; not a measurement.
{"title": "Electromigration barriers: the Si adatom on TiSi2(111)", "crystal": {"formula": "TiSi2", "structure": "C54", "space group": "Fddd (70)", "r²SCAN conventional cell's edges in Å, and its angles": [4.779, 8.228, 8.522, 90.0, 90.0, 90.0]}, "face": "An ideal cut, bare and relaxed, with no search for a reconstruction or segregation. It has Si outermost. Of this plane's 6 ideal cuts it's the lowest in r²SCAN, at the exact composition. Of the 5 densest lattice planes that were compared, this has the lowest r²SCAN surface energy, as the mean of a cut's two sides. Those cuts are all between whole layers. A face with only part of its top layer wasn't among them, and can be lower.", "method": "Plane-wave PAW DFT, in a periodic slab of 90 atoms, 8.4 Å thick, with its lowest layers held, about 15 Å of vacuum and a dipole correction, at the perfect crystal's lattice at 0 K, with no spin–orbit coupling or zero-point energy. The learned potential PET-MAD proposed the starting structures, and gives none of the values. Structures and vibrations are r²SCAN's, without spin, with 0.25 eV of Gaussian smearing and k-points about 0.22 Å⁻¹ apart. Energies are single points on an interpolated mesh that is twice as fine, extrapolated from 0.15 eV of smearing to none, each with a search for lower electronic and magnetic states at 0.27 Å⁻¹. PBEsol and RPBE take those structures, scaled to their own volumes of the crystal. The smooth cutoff's middle is 360 eV in r²SCAN and 360 eV in the others. The vibrations of form 2 and form 3 were run separately, in 11 minutes on an H100, and aren't among its listed runs.", "lab_check": "This method missed its lab check. The main method differed from 11 measured barriers of a metal's own adatom, on faces of Al, Cu, Ir, Rh and W, by 22% on average (9 too high), and gave no value for 1 more. Our limit for passing is 20%. Vacancies, formation energies and compounds' faces are unchecked.", "our_tests": "In r²SCAN, on pure metals, larger slabs moved 47 defects' easiest barriers on average by 5% of their mean size (0.29 eV at most, and 8 by over 10%), their formation energies by 10% (0.22 eV, and 22), and 39 activation energies by 4% (0.28 eV, and 7). Denser k-points moved barriers and activation energies by under 1% on average, and δD's prefactor by up to twofold. Compounds' faces weren't tested so. A search can miss a lower form or route. ", "about": "As this defect travels it carries 1 Si atom with it. A migration barrier is the highest saddle of the lowest route found on which the defect advances without end, over the lowest form that has the same atoms, which needn't lie on that route. How much it carries depends on its number too, so the activation energy adds its formation energy, with atoms taken from or given to the bulk. That is an effective energy at 300 °C, with the chemical potentials that the bulk's single defects set at the exact composition. δD is its number per area in equilibrium, with its vibrations' entropy, times its diffusion coefficient and an atom's volume, on a terrace with no steps or thermal expansion. Neither δD nor the activation energy is given where it forms for under 0.15 eV in this slab, since a face with so cheap a defect wouldn't stay as it was cut. Rates are from classical harmonic transition-state theory, with the forms in equilibrium with each other, and are poor for barriers under about 0.15 eV. All methods use r²SCAN's vibrations of all the free atoms, in which any mode under 1.0 THz counts as that, but for a saddle's unstable one. Diffusion is that of a walk on the listed hops. A hop with no prefactor of its own takes that of r²SCAN's limiting one, and a form with no vibrations of its own takes the entropy of r²SCAN's lowest. The walk's count of parallel paths can be threefold off. The temperatures stand for a working chip, an accelerated test and the hottest step in making its wiring, at zero pressure. The current's force isn't calculated here. Lengths are in Å, volumes in Å³, charges in e and moments in μB. Bader charges are rough, and are left out where the program found their basins unstable.", "search": {"about": "The potential tried the extra atom's hops, alone and in exchange with a neighbour. The defect could have at most two further misplaced atoms or empty sites, within about 5 Å, and no deeper than 1.6 Å. It sought no saddle over 7 eV. r²SCAN screened the likely hops by single points, and refined the lowest routes by climbing-image elastic bands.", "on the potential": {"forms": 6, "elastic bands": 97}, "in r²SCAN": {"single points": 19, "relaxations": 3, "elastic bands": 4}}, "supercell": [[7.1574, 9.4709, 0.0], [-7.1147, 9.4709, 0.0], [0.0, 0.0, 24.0]], "top layers of the clean face, in r²SCAN": {"Si": {"mean Bader charge": -0.64}, "Ti": {"mean Bader charge": 1.26}}, "forms, with energies over each method's lowest": [{"form": 1, "energy, eV": {"r²SCAN": 0.0, "PBEsol": 0.0, "RPBE": 0.0}, "in r²SCAN": {"parts": [{"part": "Si adatom", "height over the top": 0.96, "straight beneath": "Si, 8.1 down", "neighbours": {"Si": "1 at 2.34, 1 at 2.36, 1 at 2.42", "Ti": "1 at 2.70, 1 at 2.94"}, "Bader charge": -0.22}], "other atoms far off any site, with that distance": [["Si", 0.61]], "structure": {"elements, in order": "Si24Ti12Si37Ti18", "positions": [[0.0654, 4.9144, 6.8254], [-2.3133, 6.8314, 7.7549], [-1.1799, 9.0639, 8.0337], [-0.0013, 6.2455, 8.9632], [1.2654, 9.6498, 6.8254], [-1.1133, 11.5668, 7.7549], [0.0201, 13.7993, 8.0337], [1.1987, 10.9809, 8.9632], [2.4654, 14.3853, 6.8254], [0.0867, 16.3023, 7.7549], [-5.9373, 9.0639, 8.0337], [2.3987, 15.7164, 8.9632], [-3.492, 9.6498, 6.8254], [1.244, 2.0959, 7.7549], [2.3774, 4.3284, 8.0337], [-3.5587, 10.9809, 8.9632], [-2.292, 14.3853, 6.8254], [2.444, 6.8314, 7.7549], [3.5774, 9.0639, 8.0337], [-2.3587, 15.7164, 8.9632], [6.0227, 9.6498, 6.8254], [3.644, 11.5668, 7.7549], [-2.3799, 4.3284, 8.0337], [5.956, 10.9809, 8.9632], [0.0427, 7.4399, 6.5], [1.2214, 8.4554, 9.2886], [1.2427, 12.1753, 6.5], [2.4214, 13.1908, 9.2886], [-4.7147, 7.4399, 6.5], [-3.536, 8.4554, 9.2886], [-3.5147, 12.1753, 6.5], [-2.336, 13.1908, 9.2886], [4.8, 7.4399, 6.5], [5.9787, 8.4554, 9.2886], [-1.1573, 2.7044, 6.5], [0.0214, 3.7199, 9.2886], [-1.1409, 7.8373, 10.4717], [0.0455, 5.0606, 11.505], [1.1777, 7.2795, 11.7409], [-1.1903, 9.1767, 12.5089], [1.2334, 6.0781, 14.2015], [-1.1192, 8.991, 14.8507], [0.0482, 12.5747, 10.459], [1.2356, 9.7862, 11.4954], [2.3439, 12.0102, 11.7455], [0.0062, 13.9007, 12.5109], [2.341, 10.8615, 14.2075], [0.0862, 13.713, 14.8571], [1.2632, 17.3158, 10.49], [2.4538, 14.5119, 11.4888], [-3.5772, 7.2577, 11.7646], [-5.9403, 9.1425, 12.6294], [-3.6245, 6.144, 14.2336], [-5.6359, 9.5149, 15.0771], [-4.706, 12.5796, 10.5119], [-3.5162, 9.78, 11.5114], [-2.3871, 12.0007, 11.7674], [2.3851, 4.4802, 12.6045], [-2.4216, 10.8898, 14.229], [2.4785, 4.1107, 15.0161], [3.6192, 7.8386, 10.4673], [-2.318, 14.5249, 11.5], [-1.185, 16.7438, 11.7644], [3.5593, 9.1764, 12.5064], [-1.191, 15.6266, 14.2245], [3.6665, 8.9786, 14.8535], [4.8112, 12.5716, 10.4795], [6.0041, 9.7871, 11.5027], [-0.0318, 2.553, 11.775], [-2.3847, 4.4632, 12.5137], [-0.2047, 1.4376, 14.1596], [-2.3473, 4.2234, 14.8622], [1.1735, 2.3207, 15.8282], [-2.3722, 5.6455, 10.201], [-1.1731, 6.674, 13.1659], [1.2042, 8.5797, 13.9012], [-1.1866, 10.3816, 10.2018], [0.0089, 11.3935, 13.1528], [2.3964, 13.3313, 13.9005], [0.0209, 15.1195, 10.2057], [1.2202, 16.0872, 13.1235], [-3.5558, 8.5929, 13.9041], [-5.9331, 10.3836, 10.2237], [-4.7493, 11.4125, 13.1682], [-2.3495, 13.357, 13.9059], [2.3789, 5.6455, 10.1982], [3.5905, 6.7004, 13.1185], [5.987, 8.6086, 13.9188], [3.5787, 10.3876, 10.2045], [4.7115, 11.4139, 13.0739], [-0.0039, 3.887, 13.9659]]}}}, {"form": 2, "energy, eV": {"PBEsol": 0.1, "RPBE": 0.2}, "in r²SCAN": {"parts": [{"part": "Si adatom", "height over the top": 0.78, "straight beneath": "no atom", "neighbours": {"Si": "1 at 2.34, 1 at 2.49, 1 at 2.52", "Ti": "1 at 2.73, 1 at 2.90"}}], "its vibrations' entropy over form 1's, in k": 1.0, "its share of these defects at 300 °C": 0.02}}, {"form": 3, "energy, eV": {"r²SCAN": 0.29, "PBEsol": 0.13, "RPBE": 0.23}, "in r²SCAN": {"parts": [{"part": "Si adatom", "height over the top": 0.8, "straight beneath": "no atom", "neighbours": {"Si": "1 at 2.37, 1 at 2.46, 1 at 2.76", "Ti": "2 at 2.79"}}], "its vibrations' entropy over form 1's, in k": 1.6, "its share of these defects at 300 °C": 0.01}}], "hops, with energies likewise": [{"hop": 1, "from form": 3, "to form": 2, "moves": ["Si goes 0.56 Å", "Si goes 0.53 Å", "Si goes 0.43 Å"], "saddle, eV": {"r²SCAN": 0.3, "PBEsol": 0.11, "RPBE": 0.23}}, {"hop": 2, "from form": 1, "to form": 2, "moves": ["Si goes 1.93 Å"], "saddle, eV": {"r²SCAN": 0.49, "PBEsol": 0.28, "RPBE": 0.41}}, {"hop": 3, "from form": 2, "to form": 3, "moves": ["Si goes 2.63 Å, from off the sites to Si's site", "Si goes 2.47 Å, from Si's site to off the sites"], "saddle, eV": {"r²SCAN": 0.7, "PBEsol": 0.53, "RPBE": 0.63}, "r²SCAN Vineyard prefactor from form 1, THz": 9.1}, {"hop": 4, "from form": 2, "to form": 1, "moves": ["Si goes 3.23 Å"], "saddle, eV": {"r²SCAN": 0.77, "PBEsol": 0.73, "RPBE": 0.71}, "r²SCAN Vineyard prefactor from form 1, THz": 14.0}], "directions": {"along [-110]": {"note": "In r²SCAN the lowest routes run no nearer than 76° to this direction, and count by their component. To go straight that way takes a higher hop.", "the hops in one period of r²SCAN's route, each in some orientation and sense": [3, 1], "limiting hop": {"r²SCAN": 3, "PBEsol": 3, "RPBE": 3}, "migration barrier, eV": {"r²SCAN": 0.7, "PBEsol": 0.53, "RPBE": 0.63, "spread": "0.17 eV, or 28% of their mean size"}, "form 1 isn't on this route, whose barrier from its own lowest form is, in eV": {"r²SCAN": 0.46, "PBEsol": 0.44, "RPBE": 0.43}, "activation energy, with its formation, eV": {"r²SCAN": 1.05, "PBEsol": 0.91, "RPBE": 0.88, "spread": "0.17 eV, or 18% of their mean size"}, "rates": {"r²SCAN unstable mode, i THz": 2.2, "r²SCAN Vineyard prefactor from form 1, in the fixed cell, THz": 9.1, "log10 of the passages over one such saddle each way, per second, over the number of defects in the lowest form": {"100 °C": {"r²SCAN": 3.4, "PBEsol": 5.8, "RPBE": 4.5, "spread": 2.4}, "300 °C": {"r²SCAN": 6.8, "PBEsol": 8.3, "RPBE": 7.4, "spread": 1.5}, "400 °C": {"r²SCAN": 7.7, "PBEsol": 9.0, "RPBE": 8.2, "spread": 1.3}}}, "log10 of the defect's own diffusion coefficient at 300 °C, in cm²/s": {"r²SCAN": -8.2, "PBEsol": -7.6, "RPBE": -7.7}, "log10 of δD, in cm³/s": {"100 °C": {"r²SCAN": -24.5, "PBEsol": -23.3, "RPBE": -22.5, "spread": 2.0}, "300 °C": {"r²SCAN": -19.3, "PBEsol": -18.9, "RPBE": -18.0, "spread": 1.3}, "400 °C": {"r²SCAN": -17.9, "PBEsol": -17.6, "RPBE": -16.8, "spread": 1.1}}, "limiting saddle, in r²SCAN": {"moving atoms": [{"element": "Si", "off the straight line": 0.12, "neighbours": {"Si": "1 at 2.33, 1 at 2.55, 1 at 2.81", "Ti": "1 at 2.54, 1 at 2.65, 1 at 2.90"}, "Bader charge": -0.45}, {"element": "Si", "off the straight line": 0.29, "neighbours": {"Si": "1 at 2.33, 1 at 2.37, 1 at 2.79", "Ti": "1 at 2.65, 1 at 2.68"}, "Bader charge": -0.29}], "structure": {"elements, in order": "Si24Ti12Si37Ti18", "positions": [[0.0654, 4.9144, 6.8254], [-2.3133, 6.8314, 7.7549], [-1.1799, 9.0639, 8.0337], [-0.0013, 6.2455, 8.9632], [1.2654, 9.6498, 6.8254], [-1.1133, 11.5668, 7.7549], [0.0201, 13.7993, 8.0337], [1.1987, 10.9809, 8.9632], [2.4654, 14.3853, 6.8254], [0.0867, 16.3023, 7.7549], [-5.9373, 9.0639, 8.0337], [2.3987, 15.7164, 8.9632], [-3.492, 9.6498, 6.8254], [1.244, 2.0959, 7.7549], [2.3774, 4.3284, 8.0337], [-3.5587, 10.9809, 8.9632], [-2.292, 14.3853, 6.8254], [2.444, 6.8314, 7.7549], [3.5774, 9.0639, 8.0337], [-2.3587, 15.7164, 8.9632], [6.0227, 9.6498, 6.8254], [3.644, 11.5668, 7.7549], [-2.3799, 4.3284, 8.0337], [5.956, 10.9809, 8.9632], [0.0427, 7.4399, 6.5], [1.2214, 8.4554, 9.2886], [1.2427, 12.1753, 6.5], [2.4214, 13.1908, 9.2886], [-4.7147, 7.4399, 6.5], [-3.536, 8.4554, 9.2886], [-3.5147, 12.1753, 6.5], [-2.336, 13.1908, 9.2886], [4.8, 7.4399, 6.5], [5.9787, 8.4554, 9.2886], [-1.1573, 2.7044, 6.5], [0.0214, 3.7199, 9.2886], [-1.1454, 7.8364, 10.4676], [0.0601, 5.0695, 11.5182], [1.1735, 7.3051, 11.7385], [-1.1986, 9.1664, 12.5008], [1.1977, 6.1352, 14.1084], [-1.1677, 9.0886, 14.8399], [0.0543, 12.571, 10.4705], [1.2233, 9.813, 11.4836], [2.3666, 12.0122, 11.7722], [-0.0192, 13.904, 12.5078], [2.3285, 10.9156, 14.2325], [0.114, 13.7659, 14.8548], [1.2476, 17.308, 10.4439], [2.4462, 14.5108, 11.4962], [-3.5832, 7.2537, 11.7638], [-5.9475, 9.1014, 12.5025], [-3.5872, 6.1581, 14.243], [-5.9016, 8.8839, 14.8592], [-4.6919, 12.5987, 10.514], [-3.4949, 9.7477, 11.4715], [-2.422, 11.9991, 11.7798], [2.4371, 4.4124, 12.772], [-2.6062, 10.9735, 14.3553], [3.0421, 5.3149, 15.3437], [3.6186, 7.849, 10.4716], [-2.3194, 14.528, 11.506], [-1.1676, 16.745, 11.7595], [3.5403, 9.2201, 12.5171], [-1.2128, 15.6569, 14.2429], [3.6215, 9.0155, 14.8607], [4.8244, 12.5711, 10.4836], [5.9836, 9.8012, 11.5078], [-0.0459, 2.5776, 11.7512], [-2.3833, 4.4616, 12.5171], [-0.0467, 1.334, 14.076], [-2.2499, 4.2717, 14.8528], [2.6483, 3.0226, 15.2017], [-2.3648, 5.6422, 10.2048], [-1.1846, 6.6808, 13.1722], [1.1561, 8.6668, 13.8845], [-1.1809, 10.3861, 10.2092], [-0.0152, 11.3956, 13.1652], [2.4195, 13.3674, 13.9133], [0.0195, 15.1166, 10.2035], [1.2249, 16.1018, 13.1396], [-3.5765, 8.6256, 13.8959], [-5.9301, 10.3911, 10.2126], [-4.7906, 11.3211, 12.9723], [-2.3298, 13.3883, 13.9246], [2.3863, 5.6569, 10.2104], [3.5966, 6.717, 13.1293], [5.935, 8.608, 13.9044], [3.5748, 10.3909, 10.2041], [4.7637, 11.4282, 13.1598], [0.1262, 3.8069, 13.9926]]}}}, "across [-110]": {"note": "In r²SCAN the lowest routes run no nearer than 14° to this direction, and count by their component. To go straight that way takes a higher hop.", "the hops in one period of r²SCAN's route, each in some orientation and sense": [3, 1], "limiting hop": {"r²SCAN": 3, "PBEsol": 3, "RPBE": 3}, "energies and rates": "the same as along [-110]", "log10 of the defect's own diffusion coefficient at 300 °C, in cm²/s": {"r²SCAN": -7.9, "PBEsol": -6.6, "RPBE": -7.3}, "log10 of δD, in cm³/s": {"100 °C": {"r²SCAN": -23.9, "PBEsol": -22.2, "RPBE": -21.7, "spread": 2.2}, "300 °C": {"r²SCAN": -19.0, "PBEsol": -17.9, "RPBE": -17.5, "spread": 1.5}, "400 °C": {"r²SCAN": -17.6, "PBEsol": -16.7, "RPBE": -16.4, "spread": 1.2}}}}, "for reference, copper's adatom on (111), calculated alike": {"migration barrier, eV": {"r²SCAN": 0.05, "PBEsol": 0.05, "RPBE": 0.05}, "activation energy, with its formation, eV": {"r²SCAN": 0.94, "PBEsol": 0.99, "RPBE": 0.75}}, "doubts": ["Some of these results are doubtful; see the notes after them."], "notes_on_the_results": {"doubts": ["We chose this cut among ideal ones. "]}, "run_times": ["r²SCAN relaxation of the crystal, and its stresses in each functional, in the DFT code (6 atoms): 114 s on 16 vCPUs (AMD EPYC).", "r²SCAN relaxation of the clean face in the DFT code (15 atoms): 16 s on 16 vCPUs (AMD EPYC).", "r²SCAN relaxation (90 atoms): 27 s on 16 vCPUs (AMD EPYC).", "r²SCAN single point, with a search for lower electronic states, in the DFT code (90 atoms): 370 s on 16 vCPUs (AMD EPYC).", "PBEsol single point, with a search for lower electronic states, in the DFT code, 8 runs (90 to 91 atoms): 13 to 23 s each on one H200.", "RPBE single point, with a search for lower electronic states, in the DFT code, 6 runs (90 to 91 atoms): 15 to 23 s each on one H200.", "r²SCAN vibrations in the DFT code, 4 runs (90 to 91 atoms): 56 to 284 s each on one H200.", "search for forms and paths on a learned potential (91 atoms): 593 s on 16 vCPUs (AMD EPYC).", "r²SCAN single points on proposed structures in the DFT code, 3 runs (91 atoms): 7 to 18 s each on one H200.", "r²SCAN single points on proposed structures in the DFT code (91 atoms): 16 s on one H100.", "r²SCAN relaxation, 3 runs (91 atoms): 9 to 16 s each on one H200.", "r²SCAN climbing-image elastic band in the DFT code, 4 runs (91 atoms): 19 to 31 s each on one H200.", "r²SCAN single point, with a search for lower electronic states, in the DFT code, 6 runs (91 atoms): 19 to 25 s each on one H200.", "r²SCAN single point, with a search for lower electronic states, in the DFT code (91 atoms): 20 s on one H100.", "RPBE single point, with a search for lower electronic states, in the DFT code, 2 runs (91 atoms): 15 to 16 s each on one H100."]}